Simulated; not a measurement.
{"formula": "CeTi2O6", "space_group": "C2/c", "property": "refractive index and optical absorption", "method": {"name": "r²SCAN by independent particles, moved to HSE06's gap, without excitons, local fields, phonons or spin–orbit coupling", "program": "dft", "known_error": "In our tests on 54 crystals with direct gaps over 1.2 eV, it missed the refractive index measured below the gap by 3% on average, while Abbe numbers were about a quarter too high, and absorption near the edge was often only half the measured."}, "notes": ["r²SCAN misplaces the f levels of Ce, so the transitions from or to them are unreliable.", "The onsets share the error of HSE06's gap. In our three tests on gaps that end in an empty f level, HSE06 without spin–orbit coupling lay 0 to 1.1 eV above the measured optical gap.", "Coordinates of k are in the reciprocal axes of the conventional cell.", "The remaining notes are on the crystal's structure and ground state.", "A real form can lie above another if it is made at high pressure or temperature. DFT can also misrank two forms, as r²SCAN puts rutile above anatase, and hcp Co above bcc.", "The gap in r²SCAN is typically 20 to 30% too narrow, by our tests."], "caution": "Some of these results are doubtful; see the notes after them.", "values": {"refractive_index_at_long_wavelengths": 2.38, "electronic_permittivity": 5.67, "refractive_index_at_589_nm": 2.52, "refractive_index_at_589_nm_by_polarisation": {"at 48° from a": 2.44, "along b": 2.51, "at 23° from c": 2.62}, "birefringence_at_long_wavelengths": 0.168, "birefringence_at_589_nm": 0.187, "abbe_number": 11, "onset_of_direct_absorption_at_1_per_μm_eV": 3.24, "onset_above_band_gap_eV": 0.04, "onset_of_direct_absorption_at_10_per_μm_eV": 3.38, "direct_absorption_at_589_nm_per_μm": 0, "efficiency_of_an_ideal_solar_cell_0.5_μm_thick_by_direct_absorption_percent": 2.6}, "structure": {"cell": {"a": 10.556, "b": 8.559, "c": 5.164, "beta": 114.81}, "sites": [["Ce", "4e", 0, 0.1873, 0.25], ["Ti", "8f", 0.2283, 0.4188, 0.9386], ["O", "8f", 0.1358, 0.4112, 0.5344], ["O", "8f", 0.1376, 0.0469, 0.6439], ["O", "8f", 0.1389, 0.2548, 0.04]], "relaxed_in": "r²SCAN", "starting_structure": "a calculated one from the Materials Project"}, "ground_state": {"method": "r²SCAN", "program": "dft", "energy_above_hull_meV_per_atom": 40, "magnetic_order": "none"}, "notes_on_the_results": {"notes": ["Every transition is moved up by 1.36 eV, which makes the least direct gap 3.22 eV, as in HSE06. That is also its band gap, to within 0.02 eV.", "The transition across r²SCAN's least direct gap, at a point near k = (0.42, 0.04, 0), is weak: its Kane energy 2|p|²/m is 0.01 eV, as a mean over polarisations. No transition at that point up to 3.0 eV higher has a mean Kane energy of 1 eV.", "The polarisations' onsets lie close together: their spread, from where one reaches 1 per μm to where all do, is 0.06 eV.", "Up to 10 eV, the mean ε₂, smoothed, has peaks of 6.3 at 3.9 eV, 7.0 at 5.9 eV and 7.8 at 9.0 eV.", "Spin–orbit coupling, which is left out, narrows the least direct gap by 0.14 eV, and may move the onsets by as much.", "The remaining notes are on the crystal's structure and ground state.", "Another structure of this formula, one from the Materials Project in space group C2/m, lies 35 meV per atom below the crystal."]}, "run_times": {"this_property": ["HSE06 single point with band energies (18 atoms, 45 k-points, bands at 9 k-points): 2.9 min on 16 vCPUs (AMD EPYC).", "r²SCAN single point with independent-particle optics, 2 runs (18 atoms, 90 k-points): 25 s (1 k-point for the optics, 69 empty bands) and 6.7 min (93 empty bands) on 4 vCPUs (AMD EPYC).", "Together these used 74 vCPU-minutes."]}}